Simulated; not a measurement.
{"formula": "Ca2Ni3Sn2", "space_group": "Pmma", "property": "Mössbauer parameters", "of": {"nucleus": "119Sn"}, "method": {"name": "r²SCAN", "program": "dft", "known_error": "In our tests its isomer shifts missed 27 measured ones by 0.12 mm/s on average, and its splittings were typically a quarter off, and too large for tin(II)."}, "notes": ["The parameters are for atoms at rest. Velocities are for the γ ray of 23.87 keV. The splitting has the sign of eQVzz, for the excited level's tabulated quadrupole moment Q of −132 mb (Stone, IAEA, INDC(NDS)-0833, 2021). A site's number counts its element's sites in the structure's order.", "The isomer shift is against CaSnO₃ or SnO₂, from the density at the nucleus by a straight line that is fitted to the measured shifts of 27 sites. How well it ranks similar crystals hasn't been tested.", "Spin–orbit coupling is left out, which can move the gradients at and beside Sn. In our tests it moved some heavy elements' by next to nothing, and Bi's in Bi₂Se₃ by over half.", "Where the asymmetry is near 1, the signs and Vzz's axis say little."], "values": {"sites": {"Sn1": {"isomer_shift_mm_per_s": 1.58, "quadrupole_splitting_mm_per_s": -1.69, "Vzz_1e21_V_per_m2": 18.0, "asymmetry": 0.91, "Vzz_axis": "at 84° to its shortest bond (to Ni)"}, "Sn2": {"isomer_shift_mm_per_s": 1.8, "quadrupole_splitting_mm_per_s": -1.07, "Vzz_1e21_V_per_m2": 12.3, "asymmetry": 0.59, "Vzz_axis": "along b"}}, "mean_isomer_shift_mm_per_s": 1.69}, "structure": {"cell": {"a": 9.292, "b": 4.248, "c": 7.27}, "sites": [["Ca", "2a", 0, 0, 0], ["Ca", "2f", 0.25, 0.5, 0.3465], ["Ni", "2e", 0.25, 0, 0.6867], ["Ni", "4j", 0.0764, 0.5, 0.6533], ["Sn", "2c", 0, 0, 0.5], ["Sn", "2f", 0.25, 0.5, 0.9121]], "relaxed_in": "r²SCAN", "starting_structure": "a calculated one, made by putting other elements into a structure from the Materials Project or the Crystallography Open Database and relaxing it with the learned potential PET-OMat"}, "ground_state": {"method": "r²SCAN", "program": "dft", "energy_above_hull_meV_per_atom": 30, "magnetic_order": "none"}, "notes_on_the_results": {"notes": ["By Löwdin's projections, Sn1's valence shell holds 1.43 s and 3.33 p electrons, of which the p orbital along the axis of Vzz holds 1.10 electrons, and the two across it 1.12 each on average; Sn2's valence shell holds 1.45 s and 3.44 p electrons, of which the p orbital along the axis of Vzz holds 1.07 electrons, and the two across it 1.19 each on average. These counts move charge from anions to cations, so they compare only between sites with like neighbours, and to about 0.03 electron. In our tests an imbalance of under 0.2 electron followed the gradient poorly. In a few test crystals an s electron was worth about +3.6 mm/s of shift, and a p electron −0.4."]}, "run_times": {"this_property": ["r²SCAN single point with electric field gradients, 2 runs (14 atoms): 15 s (320 k-points) and 32 s (660 k-points) on 16 vCPUs.", "r²SCAN single point (14 atoms, 360 k-points): 26 s on 16 vCPUs (AMD EPYC).", "Together these used 19 vCPU-minutes."]}}